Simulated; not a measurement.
{"step": "CHOH* → COH* + H*", "face": "Co(0001)", "about": "Part of a network of reactions for the thermal atomic layer deposition of Co on itself. The slab was cut from the crystal at rev-vdW-DF2's lattice (a = 2.478, c = 4.003 Å), and is 6.0 Å thick, with its lowest 50% of atoms held. It's a magnet in rev-vdW-DF2, with up to 1.7 μB on an atom, and the learned potentials that proposed its structures take no spin. In rev-vdW-DF2's tests of this slab with Cl, CO and an adatom, a finer k-mesh than the energies' moved an energy of adsorption by up to 0.02 eV (1.2%), a wider cell (where the site was the same) by 0.01 eV (0.7%), and more held layers by 0.02 eV (0.9%), where the percentages are of those energies' mean size. r²SCAN+rVV10 makes the clean slab a stronger magnet than rev-vdW-DF2 does (1.80 μB an atom against 1.67), and can stand apart on it: counted from CH₄ and H₂, it puts a C atom 0.67 eV higher, against at most 0.13 on the pure metals without spin.", "method": "Plane-wave PAW DFT in our DFT code. rev-vdW-DF2 made the structures and vibrations, from starts that learned potentials proposed, and r²SCAN+rVV10, optB88-vdW and RPBE are single points on those structures. optB88-vdW is close kin to rev-vdW-DF2, so their agreement shows little, and RPBE has no dispersion, so it binds large fragments too weakly. A star marks what is adsorbed. Each fragment is alone in its cell on a clean face, where a film that grows is crowded and rough. Energies are electronic, with no zero-point energy unless they say so. The slab is Co64, with its lowest 32 atoms held, in a cell of 0.85 nm² by 22.5 Å, with a dipole correction. Its k-mesh is 2×2 shifted for structures and 3×3 shifted for energies, which are extrapolated from a Gaussian smearing of 0.2 eV. Each energy had a search for lower electronic states. rev-vdW-DF2's also tested for a magnet, and the other methods have spin only where it found one. Wavenumbers are with the slab held still, so by the reduced mass the stretch of a bond to one of its atoms is too low, by up to about half where that atom is much the lighter. Reactants and products are each at their lowest found, and apart, from runs that aren't among those timed here. Atoms count as bonded within 1.22 times the sum of their covalent radii plus 0.1 Å, and hollows of different stacking aren't told apart.", "search": "The learned potential PET-MAD began 36 scans and 80 guesses with the bonds half made, and refined the lowest. Another learned potential climbed from 32 copies of the lowest tops. DFT tried 2 of the lowest paths, and a lower one may exist. Moves between sites and conformers are taken to be faster than the step. One calculator jumped between all these structures, which is the likely cause of any warning on its trajectory's energy.", "known_errors": ["Against 15 barriers of small molecules on Ru, Rh, Ir and NiAl, derived from measurements (three are those of functionals that match molecular beams, one of them RPBE), the mean absolute error was 0.41 eV (46% of the mean size) in rev-vdW-DF2, 0.50 (55%) in r²SCAN+rVV10, 0.35 (39%) in optB88-vdW and 0.16 (18%) in RPBE. On average rev-vdW-DF2 put the 7 from the gas 0.56 eV (77%) too low, the 5 splittings on the surface 0.29 eV (31%) too low and the 3 recombinations 0.28 eV (22%) too high. In rev-vdW-DF2, 29 differences between them of over 0.2 eV (0.87 on average) were 58% off, and 86% had the right sign. So rev-vdW-DF2 missed our pass mark (0.2 eV and 25%, with differences under 50% off and 85% right in sign). RPBE met it. Trends between faces are barely tested. No measured case had a halogen, a precursor or a large ligand, or was on Mo or a silicide.", "A random 162 steps were searched again on PET-MAD alone, about three times as hard and from another seed. In rev-vdW-DF2 its top was over 0.1 eV lower (about 14% of a typical barrier) in 24, and that much higher in 11. Only 10 of the lower ones were converged saddles that lead to the products, and those were at most 0.5 eV lower.", "As a test of the program alone, VASP made r²SCAN+rVV10 single points on the same structures for 1099 steps of smaller fragments without spin. Its barriers differed from our DFT code's by a mean 0.004 eV (0.6% of their mean size), and by at most 0.03."], "outcome": "In DFT a rough band between a minimum of the reactants and one of the products showed no saddle above both, so the top is the highest minimum on it.", "top_above_the_reactants_eV": {"rev-vdW-DF2": 0.16, "r²SCAN+rVV10": 0.19, "optB88-vdW": 0.16, "RPBE": 0.16, "range": "0.03 eV, 18% of their mean size (0.03 eV without RPBE)"}, "reaction_energy_eV": {"rev-vdW-DF2": -0.72, "r²SCAN+rVV10": -0.62, "optB88-vdW": -0.71, "RPBE": -0.68, "range": "0.10 eV, 15% of their mean size (0.10 eV without RPBE)", "signs": "agree"}, "rates": {"about": "By transition-state theory, at kT/h over the highest in free energy of the top and the two sides, with no tunnelling, diffusion or count of equivalent paths. Where two fragments meet, a constant is per site, and is to be multiplied by both coverages. The adsorbate's atoms vibrate harmonically on a rigid slab, with imaginary modes and those under 50 cm⁻¹ raised to that, which understates the entropy of what is loosely bound.", "°C": [200, 300, 400], "forward": {"rev-vdW-DF2_zero_point_change_to_the_top_eV": -0.03, "rev-vdW-DF2_prefactor_over_the_top_at_300_°C_per_s": "3.1e+13", "log10_rate_constant_per_s": {"rev-vdW-DF2": [12.0, 12.4, 12.6], "r²SCAN+rVV10": [11.7, 12.1, 12.4], "optB88-vdW": [12.0, 12.4, 12.6], "RPBE": [12.0, 12.4, 12.6], "range": [0.3, 0.3, 0.2], "range_without_RPBE": [0.3, 0.3, 0.2]}}, "backward": {"rev-vdW-DF2_zero_point_change_to_the_top_eV": 0.04, "rev-vdW-DF2_prefactor_over_the_top_at_300_°C_per_s": "1.9e+13", "log10_rate_constant_per_s": {"rev-vdW-DF2": [3.4, 5.2, 6.5], "r²SCAN+rVV10": [4.1, 5.8, 7.0], "optB88-vdW": [3.5, 5.3, 6.5], "RPBE": [3.8, 5.6, 6.8], "range": [0.7, 0.6, 0.5], "range_without_RPBE": [0.7, 0.6, 0.5]}}}, "in_rev-vdW-DF2": {"apart": {"CHOH*": "C to 3 Co; H to 1 Co", "COH*": "C to 3 Co", "H*": "H to 3 Co"}, "along_the_path": {"before": {"eV_against_the_top_on_the_structures_mesh": 0.0, "parting_C1–H2_Å": 1.27, "bonded": "C to 3 Co; H to 1 Co"}, "top": {"eV_against_the_top_on_the_structures_mesh": 0.0, "parting_C1–H2_Å": 1.27, "bonded": "C to 3 Co; H to 1 Co"}, "after": {"eV_against_the_top_on_the_structures_mesh": -0.9, "parting_C1–H2_Å": 2.87, "bonded": "C to 3 Co; H to 3 Co"}}, "at_the_top": {"bonds_to_the_slab_Å": {"C1–Co(s)": [1.92, 1.93, 1.97], "H2–Co(s)": [1.59]}, "own_bonds_Å": {"C1–H2": 1.27, "C1–O3": 1.37, "O3–H4": 0.98}, "bader_charge_e": -0.4, "bader_charges_e": {"C1": 0.12, "H2": -0.04, "O3": -1.03, "H4": 0.56}, "work_function_eV": {"clean": 5.21, "with_it": 4.57}, "d_band_centre_of_the_bonded_atoms_when_clean_eV": -1.39, "moment_of_the_cell_μB": {"clean": 106.89, "with_it": 105.08}, "largest_move_of_a_slab_atom_Å": 0.07, "wavenumbers_cm-1": "65 102 210 272 303 410 519 1076 1198 1270 1880 3552", "structure_Å": "C1 0.00 0.00 1.34; H2 1.12 -0.53 1.62; O3 -0.52 0.16 2.60; H4 -0.05 -0.39 3.26; Co(s) -1.28 -0.74 0.05; Co(s) -0.04 1.43 0.07; Co(s) 1.22 -0.75 0.05"}}, "run_times": ["a search for a fragment's poses with the learned potential PET-MAD (68 atoms): 153 s on 16 vCPUs (Intel Xeon).", "a search for a step's saddles with the learned potential PET-MAD (68 atoms): 1,149 s on 16 vCPUs (Intel Xeon).", "rev-vdW-DF2 search for a saddle and its ends in our DFT code, with the learned potential PET-MAD choosing the steps (68 atoms): 4,666 s on 16 vCPUs (Intel Xeon).", "rev-vdW-DF2 relaxation of a slab in our DFT code (64 atoms): 82 s on 16 vCPUs (Intel Xeon).", "rev-vdW-DF2 single point on a slab in our DFT code, with a search for lower electronic states, 3 runs (64 to 68 atoms): 138 to 294 s each on 16 vCPUs (AMD EPYC, Intel Xeon).", "r²SCAN+rVV10 single point on a slab in our DFT code, with a search for lower electronic states, 2 runs (64 to 68 atoms): 241 to 582 s each on 16 vCPUs (AMD EPYC, Intel Xeon).", "optB88-vdW single point on a slab in our DFT code, with a search for lower electronic states, 2 runs (64 to 68 atoms): 145 to 277 s each on 16 vCPUs (AMD EPYC, Intel Xeon).", "RPBE single point on a slab in our DFT code, with a search for lower electronic states, 2 runs (64 to 68 atoms): 124 to 138 s each on 16 vCPUs (AMD EPYC).", "searches for saddles and their ends with a learned potential, and not DFT (68 atoms): 25 s on one shared H100.", "rev-vdW-DF2 force constants of an adsorbate by finite differences in our DFT code (68 atoms): 422 s on 16 vCPUs (AMD EPYC)."]}